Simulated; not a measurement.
{"formula": "BaGeSiS4", "space_group": "P2_1/m", "property": "point defect", "of": {"defect": "Ga on Ge's site"}, "method": {"name": "r²SCAN+rVV10 supercell at one k-point, searched from several starting structures in PBEsol, corrected for its size, and set against HSE06's band edges", "program": "VASP 6.6.1, with our DFT code for the band edges and the permittivity, and pydefect 0.10.1 for the correction", "known_error": "Twenty donors' levels were 0.15 eV from measured ones on average, but the seven deeper than 0.1 eV were 0.4 off and the worst 1.4; formation energies were 0.5 eV off for Schottky and Frenkel pairs, nearly all in halides, and a like calculation of neutral oxygen vacancies was 0.8 eV off."}, "notes": ["Charges from +1 to −1 were calculated, in a supercell of 56 atoms whose images lie 11.0 Å apart. There, at one k-point, VASP relaxed eight defect structures with PBEsol, and then, with r²SCAN+rVV10, the best at each charge that the defect held. A relaxation stops, often at its first step in the second functional, once it is predicted to gain under 4 meV more in the first or 8 meV in the second, and that gain is counted. One that runs out of steps may have up to 50 meV left. The size correction (after Kumagai and Oba) uses a static permittivity of 7.6 to 13.4 by axis.", "The remaining notes are on the crystal's structure and ground state.", "The gap in r²SCAN+rVV10 is typically 20 to 30% too narrow, by our tests."], "caution": "Some of these results are doubtful; see the notes after them.", "structure": {"cell": {"a": 7.4, "b": 6.544, "c": 7.726, "beta": 108.05}, "sites": [["Ba", "2e", 0.0119, 0.25, 0.2468], ["Ge", "2e", 0.4877, 0.25, 0.2361], ["Si", "2e", 0.3089, 0.25, 0.7722], ["S", "2e", 0.0718, 0.25, 0.8645], ["S", "2e", 0.585, 0.25, 0.9694], ["S", "4f", 0.2857, 0.5049, 0.5933]], "relaxed_in": "r²SCAN+rVV10", "starting_structure": "a calculated one from the Alexandria database"}, "values": {"host_band_gap_eV": 3.4, "stable_charges": [1, -1], "transition_levels": [{"charges": "+1/-1", "above_valence_band_eV": 1.68, "below_conduction_band_eV": 1.72}], "formation_energy_with_fermi_level_at_valence_band_top_eV": {"+1": -0.31, "0": 1.52, "-1": 3.04}, "formation_energy_with_fermi_level_in_mid_gap_eV": 1.34, "growth_for_these_energies": {"favours_the_defect": "most", "chemical_potentials_from_elements_at_0_K_eV": {"Ga": -1.31, "Ge": 0.0}, "in_equilibrium_with": ["the phases into which the crystal would decompose, in its place", "elemental Ge", "solid BaSi₂S₅ (structure by analogy)", "solid Ba₂SiS₄ (structure by analogy)", "solid BaGa₂GeS₆ from the Materials Project"]}, "capture_of_a_carrier": {"charge_before": 0, "captures": "electron", "zero_phonon_line_eV": 1.88, "relaxation_energy_eV": 0.82, "mean_phonon_energy_meV": 30, "huang_rhys_factor": 27.4, "classical_barrier_to_nonradiative_capture_eV": 0.34, "emission_peak_if_radiative_eV": 1.06, "emission_width_at_300_K_eV": 0.51}}, "ground_state": {"method": "r²SCAN+rVV10", "program": "our DFT code", "energy_above_hull_meV_per_atom": 30, "magnetic_order": "none"}, "notes_on_the_results": {"notes": ["Aligned by the mean electrostatic potential, HSE06's valence-band top lies 0.39 eV below r²SCAN+rVV10's, and its conduction-band bottom 0.25 eV above r²SCAN+rVV10's, whose gap is 2.76 eV with the supercell's settings. Unless it is said below, a deep level stays put while those edges move, so its depth changes by that edge's shift.", "The level (+1/−1) takes more than one electron at once (negative U), and there the charge 0 lies 0.15 eV higher.", "At a charge of −1, it has 3 S at 2.53 to 2.57 Å, where Ge had 3 S at 2.39 Å. At a charge of +1, it has 4 S at 2.27 to 2.32 Å, where Ge had 3 S at 2.39 Å, and lies 0.7 Å off the site, and one S atom has moved 1.3 Å towards the defect's site.", "These energies put the crystal 30 meV per atom above its competing phases, so the chemical potentials are those at which those phases coexist.", "At a charge of 0 the defect can capture an electron from the conduction-band bottom, which frees 1.88 eV. The atoms then move, by 4.7 amu^½ Å in mass-weighted distance, and give 0.82 eV to phonons, so the emission peaks at 1.06 eV. Of that relaxation, 0.18 eV is the correction for the cell's size, mostly for the ions' polarisation beyond it. The motion and its forces are only those within the cell. By the forces that set off that motion, the phonons' mean energy is 30 meV, and so the Huang–Rhys factor is 27. That makes the band 0.37 eV wide at half its height in the cold, and 0.51 eV at 300 K. The two states' parabolas cross 0.34 eV up, which is the classical barrier to capture without light. Any error in HSE06's gap passes into these energies. This capture is at the level (0/−1), 1.52 eV above the valence-band top and 1.88 eV below the conduction-band bottom. That isn't among the levels above, since the state at a charge of 0 misses being stable by 0.15 eV where it comes nearest. In that state, with one unpaired electron and 52% of the atoms' spin on one Ga, it has 3 S at 2.37 Å, where Ge had 3 S at 2.39 Å. Stiff modes rule the phonons' mean energy, so the Huang–Rhys factor is a lower bound. The electron is taken from its band's edge, though by this method it first traps itself in this crystal, by 0.25 eV, which would lower the zero-phonon line by as much. In our tests in GaN, this method's emission peaks were 0.15 to 0.9 eV too low.", "With the Fermi level less than 0.31 eV above the valence-band top, or less than 0.36 eV below the conduction-band bottom, its energy is below zero, so it would form until it had pushed the Fermi level back.", "Only the nearest neighbours are listed, so longer bonds may be left out. HSE06 often makes so wide a gap too narrow, by a few tenths of an eV or, in the widest, by over 2 eV, so levels may lie further from one edge or both than is given, and one just inside the true gap may be missed. The edges' error also passes into the formation energies of charged states, and of those with a shallow or localised carrier."]}, "run_times": {"this_property": ["Our DFT code, r²SCAN single point (14 atoms, 24 k-points): 8 s on 4 vCPUs (Intel Xeon).", "Our DFT code, r²SCAN single point (14 atoms, 120 k-points): 7 s on 16 vCPUs (Intel Xeon).", "Our DFT code, r²SCAN single point with band energies, 2 runs (14 atoms, 24 k-points): 7 s (bands at 40 k-points) and 20 s (bands at 85 k-points) on 16 vCPUs (Intel Xeon).", "Our DFT code, r²SCAN single point with band energies, 3 runs (14 atoms): from 15 s (24 k-points, bands at 20 k-points) to 22 s (24 k-points, bands at 36 k-points) on 4 vCPUs (Intel Xeon), summing to 54 s.", "Our DFT code, HSE06 single point with band energies (14 atoms, 24 k-points, bands at 4 k-points): 6.1 min on 16 vCPUs (Intel Xeon).", "Our DFT code, r²SCAN DFPT Γ-point phonons, permittivity and Born charges with their ground state (14 atoms, 40 k-points, 144-point k-mesh for the field's response in a reduced basis): 6.1 min on 16 vCPUs (Intel Xeon).", "pydefect, finite-size charge corrections, 9 runs: 2 to 4 s each on 4 vCPUs (Intel Xeon), summing to 26 s.", "Its runs, timed or not, include those on the perfect crystal, and any on an element, but not those behind its hull of competing phases."]}}